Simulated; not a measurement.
{"formula": "WCr3Ni12", "space_group": "P4/mmm", "property": "magnetic ground state among collinear orders", "method": {"name": "r²SCAN", "program": "dft", "known_error": "On metals of V to Ni other than oxides and halides in our tests, it told rightly whether a magnet has a net moment or is an antiferromagnet in 82 of 96, made strong magnets' net moments 14% too large on average, and gave moments to 13 of 22 that have no magnetic order. Its competing phases and elements may have used any of our builds. Put on one zero, their energies agreed within 0.13 meV per atom in nine of ten, but about one magnetic run in fifty ended in another state."}, "notes": ["The moments are spins alone, and a site's is that within a sphere whose radius is about 0.4 of its atom's shortest bond.", "A label such as Cr1 counts that element's sites, in the structure's order.", "The values with spin–orbit coupling rest on a further run, with no atom moved and the spins started along c. All the others leave it out.", "The polarisation is averaged over about 0.1 eV.", "Moments that are too large can reverse the polarisation's sign, as they do in iron.", "r²SCAN puts the magnetic metals Cr, Fe and Co too low in energy beside many of their compounds, so one that has been made can seem unstable, most of all where that element is among its competing phases.", "In our tests r²SCAN made most magnetic metals' net moments too large, a few by over half. A weak moment can be several times too large, and even a large one may not be real."], "caution": "Some of these results are doubtful; see the notes after them.", "structure": {"cell": {"a": 3.559, "c": 14.175}, "sites": [["W", "1a", 0, 0, 0], ["Cr", "1b", 0, 0, 0.5], ["Cr", "2g", 0, 0, 0.2562], ["Ni", "1c", 0.5, 0.5, 0], ["Ni", "1d", 0.5, 0.5, 0.5], ["Ni", "2h", 0.5, 0.5, 0.2503], ["Ni", "4i", 0, 0.5, 0.1244], ["Ni", "4i", 0, 0.5, 0.3767]], "relaxed_in": "r²SCAN", "starting_structure": "a calculated one from the Alexandria database"}, "values": {"magnetic_order": "ferromagnetic", "kind_of_order_is_decided_in_this_method": true, "net_moment_μB_per_formula_unit": 8.51, "magnetisation_T": 0.55, "site_moments_μB": {"W": 0.11, "Cr1": 2.59, "Cr2": 2.8, "Ni1": 0.04, "Ni2": -0.18, "Ni3": -0.05, "Ni4": 0.08, "Ni5": -0.14}, "spin_polarisation_at_fermi_level_percent": 88, "with_spin_orbit": {"sizes_of_spin_moments_μB": {"Cr": {"from": 2.59, "to": 2.78}, "Ni": {"from": 0.03, "to": 0.18}}, "net_spin_moment_μB_per_formula_unit": 8.44}, "without_it_on_the_same_k_points": {"sizes_of_spin_moments_μB": {"Cr": {"from": 2.59, "to": 2.79}, "Ni": {"from": 0.03, "to": 0.18}}, "net_spin_moment_μB_per_formula_unit": 8.45}, "list_of_orders": [{"order": "parallel spins", "energy_meV_per_magnetic_atom": 0}, {"order": "spins opposed in none of the Cr1–Cr2 pairs at 3.46 Å, none of the Cr1–Cr1 pairs at 3.56 Å and all of the Cr2–Cr2 pairs at 7.26 Å", "energy_meV_per_magnetic_atom": 5.8}, {"order": "spins opposed in all of the Cr1–Cr2 pairs at 3.46 Å, all of the Cr1–Cr1 pairs at 3.56 Å and all of the Cr2–Cr2 pairs at 7.26 Å", "energy_meV_per_magnetic_atom": 30}]}, "ground_state": {"method": "r²SCAN", "program": "dft", "energy_above_hull_meV_per_atom": 36}, "notes_on_the_results": {"notes": ["By their coarse meshes of k-points, the list's energies can be several meV off.", "This is the lowest state found from 14 collinear starts. The list's distances and energies, per Cr, are from rougher runs with fewer k-points, on the structure relaxed from parallel spins. With the full k-points, and relaxed only where that promised a gain, the best other state lies 5.5 meV per Cr higher. The list leaves out further states, from +32 up."]}}